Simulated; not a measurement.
{"formula": "TlCoIrCl6", "space_group": "C2", "property": "electric field gradients and quadrupole couplings", "method": {"name": "r²SCAN+U+rVV10 (U = 2.3 eV on Co)", "program": "dft", "known_error": "These runs use the DFT code's usual PAW data, as the ground state did."}, "notes": ["The gradients are for atoms at rest. Vzz is the tensor's principal value of largest size. A coupling is the size of eQVzz/h, for the isotope's tabulated quadrupole moment Q (Stone, IAEA, INDC(NDS)-0833, 2021). A site's number counts its element's sites in the structure's order.", "Spin–orbit coupling is left out, which can move the gradients at and beside Tl and Ir. In our tests it moved some heavy elements' by next to nothing, and Bi's in Bi₂Se₃ by over half.", "We haven't compared a gradient at Tl with measurement, so the known error doesn't cover it.", "The gradients are those of the magnetic state, whose order, uneven filling of the orbitals or slight distortion can give a site a gradient or an asymmetry that the structure's symmetry forbids. Where it makes a site's atoms differ, the largest is given. An NQR line leaves out the hyperfine field of that order, which would split it.", "The remaining notes are on the crystal's structure and ground state.", "The crystal's structure is within 0.1 Å of space group P312.", "In our tests on five chlorides and bromides, the gap in r²SCAN with a U was up to 1.5 eV too narrow.", "With spin–orbit coupling a gap in r²SCAN+U+rVV10 is usually too narrow, so it needn't be nearer the real one than the gap without.", "r²SCAN+U+rVV10 can choose the wrong magnetic order, or give one to a crystal that really has none.", "With a U, an order of the d orbitals can distort a crystal far more than it really does."], "caution": "Some of these results are doubtful; see the notes after them.", "values": {"sites": {"Tl": {"Vzz_1e21_V_per_m2": -9.48, "asymmetry": 0.02}, "Co": {"Vzz_1e21_V_per_m2": 8.44, "asymmetry": 0.05, "isotope": "59Co", "quadrupole_coupling_size_MHz": 85.7, "highest_NQR_line_MHz": 18.4}, "Ir": {"Vzz_1e21_V_per_m2": 1.71, "asymmetry": 0.0, "Vzz_axis": "at 51° to its shortest bond (to Cl)", "isotope": "191Ir", "quadrupole_coupling_size_MHz": 33.7, "highest_NQR_line_MHz": 16.9}, "Cl1": {"Vzz_1e21_V_per_m2": 16.8, "asymmetry": 0.81, "isotope": "35Cl", "quadrupole_coupling_size_MHz": 33.3, "highest_NQR_line_MHz": 18.4}, "Cl2": {"Vzz_1e21_V_per_m2": 16.9, "asymmetry": 0.8, "isotope": "35Cl", "quadrupole_coupling_size_MHz": 33.3, "highest_NQR_line_MHz": 18.3}, "Cl3": {"Vzz_1e21_V_per_m2": 16.8, "asymmetry": 0.8, "isotope": "35Cl", "quadrupole_coupling_size_MHz": 33.2, "highest_NQR_line_MHz": 18.3}}}, "structure": {"cell": {"a": 6.168, "b": 10.753, "c": 7.103, "beta": 90.06}, "sites": [["Tl", "2a", 0, 0, 0], ["Co", "2b", 0, 0.6669, 0.5], ["Ir", "2b", 0, 0.3337, 0.5], ["Cl", "4c", 0.1347, 0.4944, 0.6912], ["Cl", "4c", 0.1708, 0.1837, 0.6904], ["Cl", "4c", 0.1879, 0.8227, 0.689]], "relaxed_in": "r²SCAN+U+rVV10 (U = 2.3 eV on Co)", "starting_structure": "a calculated one from the Alexandria database"}, "ground_state": {"method": "r²SCAN+U+rVV10", "program": "dft", "energy_above_hull_meV_per_atom": 38, "magnetic_order": "antiferromagnetic", "kind_of_order_is_decided_in_this_method": false}, "notes_on_the_results": {"notes": ["By Löwdin's projections in the DFT code, Ir's d orbitals hold 7.66 electrons, and dxy + dx²−y² − (dxz + dyz)/2 − dz² is +0.02, with z along the axis of Vzz. These counts move charge from anions to cations, so they compare only between sites with like neighbours, and to about 0.03 electron. A positive imbalance makes Vzz more positive, but uneven p orbitals, which aren't counted, often outweigh it.", "The gradient at Ir is less sure than the known error says.", "Where the asymmetry is near 1, Vzz's sign and axis say little.", "The remaining notes are on the crystal's structure and ground state.", "The crystal's relaxation began in space group P312 with 9 atoms in the primitive cell, and didn't keep that symmetry.", "The magnetic order is undecided, since the lowest states are too close to rank with confidence.", "The electrons with a U may settle in several states, and this is the lowest that a search found in this cell."]}, "run_times": {"this_property": ["r²SCAN+U+rVV10 single point with electric field gradients (18 atoms, 90 k-points, spin-polarised): 88 s on 16 vCPUs (Intel Xeon).", "r²SCAN+U+rVV10 single point (18 atoms, 90 k-points, spin-polarised): 1.9 min on 16 vCPUs (Intel Xeon).", "Together these used 54 vCPU-minutes."]}}